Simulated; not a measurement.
{"formula": "Hg6Ge2O7", "space_group": "C2/m", "property": "effective masses", "method": {"name": "r²SCAN without spin–orbit coupling or phonons, as the bare bands' conductivity masses, averaged over each edge's carriers at 300 K", "program": "The DFT code and BoltzTraP2 26.3.1", "known_error": "In our tests against HSE06 with spin–orbit coupling, r²SCAN's mean masses were 8% off for the electrons of 12 semiconductors and 13% off for the holes of nine, which were mostly too light."}, "notes": ["A carrier's mass is the harmonic mean over directions.", "The distance to the next band is the least at one k-point, among the states within 0.1 eV of the edge.", "Spin–orbit coupling on its heavy atoms can change the masses markedly.", "Coordinates of k are in the reciprocal axes of the conventional cell.", "The remaining notes are on the crystal's structure and ground state.", "The gap in r²SCAN is typically 20 to 30% too narrow, by our tests."], "structure": {"cell": {"a": 12.056, "b": 7.873, "c": 6.137, "beta": 111}, "sites": [["Hg", "4i", 0.3867, 0, 0.9416], ["Hg", "8j", 0.1138, 0.2555, 0.578], ["Ge", "4i", 0.1535, 0, 0.1026], ["O", "2a", 0, 0, 0], ["O", "4i", 0.1993, 0, 0.859], ["O", "8j", 0.1997, 0.1848, 0.2695]], "relaxed_in": "r²SCAN", "starting_structure": "a calculated one from the Open Quantum Materials Database"}, "values": {"electron_mass_mₑ": 1.2, "electron_masses_by_direction_mₑ": {"along b": 0.93, "at 27° from the normal to the ab plane": 1.2, "at 5° from [10−1]": 1.9}, "electron_density_of_states_mass_mₑ": 1.8, "effective_density_of_conduction_states_at_300_K_per_cm3": 6.1e+19, "conduction_bottom_at": "zone-boundary point k = (1, 0, 0)", "distance_to_the_next_conduction_band_eV": 0.91, "hole_mass_mₑ": 1.3, "hole_masses_by_direction_mₑ": {"along c": 0.58, "along b": 2.1, "normal to the bc plane": 7.7}, "hole_density_of_states_mass_mₑ": 4.1, "effective_density_of_valence_states_at_300_K_per_cm3": 2.1e+20, "valence_top_at": "zone-boundary point k = (0.5, 0.5, 0)", "distance_to_the_next_valence_band_eV": 0.19}, "ground_state": {"method": "r²SCAN", "program": "dft", "energy_above_hull_meV_per_atom": 0, "magnetic_order": "none"}, "run_times": {"this_property": ["r²SCAN single point with band energies, 5 runs (15 atoms, 36 k-points): from 14 s (bands at 60 k-points) to 42 s (bands at 320 k-points) on 16 vCPUs (Intel Xeon), summing to 2.2 min.", "r²SCAN single point with band energies (15 atoms, 36 k-points, bands at 1 k-point): 12 s on 4 vCPUs (Intel Xeon).", "BoltzTraP2, band interpolation and Boltzmann transport (15 atoms, 3 bands, 564 irreducible k-points): 4 s on 4 vCPUs (AMD EPYC).", "Together these used 37 vCPU-minutes."]}}